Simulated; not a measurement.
{"material": "amorphous Hf₀.₇La₀.₃O₁.₅₉N₀.₁₈ on 4H-SiC", "family": "amorphous insulators on GaN and silicon carbide", "design": {"channel": "4H-SiC", "host": "Hf", "guest": "La", "share": 0.3, "nitrogen": 0.1}, "what": "one periodic stack of amorphous Hf₀.₇La₀.₃O₁.₅₉N₀.₁₈ and 4H-SiC(0001), with two interfaces", "formula": "Hf23La10C120H24N6O64Si120", "method": "Quenched from the melt with the learned potential PET-MAD, and partly relaxed in r²SCAN with the channel's inner planes held. The barriers use this stack's line-up, HSE06 edges for the channel, and dielectric-dependent PBE0 edges for the vibrating glass. The channel is two mirrored halves, whose backs are capped with hydrogen and face each other across a gap.", "check_against_measurements": {"summary": "Barriers for holes were compared with 18 photoemission values from three groups, mostly of simple oxides on GaN. A change of insulator within one group's values was 0.63 eV off, against 1.03 eV for predicting no change, but among the metal oxides alone it was hardly better than predicting no change. Barriers for electrons failed the same check (1.6 eV off, no better than no change), and oxynitrides, the interface's own dipole and the other properties are unchecked.", "properties": {"barrier for holes": {"bar": "missed, with an error in a change of 0.63 eV, where 0.5 was allowed and predicting no change gives 1.03", "least_change_taken_as_resolved": "0.65 eV"}}, "failed": {"barrier for electrons": "an error in a change of 1.63 eV, against a bar of 0.50 and 1.60 for predicting no change"}}, "known_limit": "Against 12 measured cases on GaN and SiC, ten of this method's conduction edges were within about 0.8 eV, as often high as low. MgO's was about 3 eV too low, and that of an oxide of Al and Ti 1.5 eV too high. So a change in the barrier for electrons between insulators was no better than predicting none.", "caveats": ["By our own rule, a cell is partly crystallised if its cations' strongest Bragg peak is over half a perfect crystal's. Glassy ones have 0.15 to 0.4 of it, and some lie between.", "The hybrid's gaps of these glasses can miss those of real films by about 2 eV either way. Silica's is 9.9 eV against a measured 8.9 (Afanas'ev and Stesmans, 2000), and MgO's barriers on GaN are 2.3 eV for holes and 0.1 for electrons, against a measured 1.2 and 2.8 (Supardan and colleagues, 2019)."], "against_photoemission": "This very pair wasn't compared. In the check's HfO₂ on 4H-SiC, the insulator's conduction edge over the channel's valence edge is 0.23 eV above one group's measured value, and the barrier for holes is 0.57 eV above one group's measured value. Nitrogen moves the valence edge, and this design may miss by another amount.", "quench_ps": 13.8, "partly_crystallised": false, "strongest_bragg_peak_of_the_cations": 0.25, "barriers_ev": {"electrons": 1.033, "holes": 0.924}, "r2scan_gap_at_one_k_point_ev": 1.884, "largest_force_left_ev_angstrom": 0.117, "structure_from_learned_potential": {"lattice_angstrom": [[9.228, 5.328, 0.0], [-9.228, 5.328, 0.0], [0.0, 0.0, 44.438]], "sites_fractional": [["Si", 0.9991, 0.5001, 0.6167], ["Si", 0.165, 0.8344, 0.6176], ["Si", 0.9986, 0.9995, 0.6154], ["Si", 0.164, 0.3346, 0.6164], ["Si", 0.3317, 0.6667, 0.6164], ["Si", 0.3334, 0.1668, 0.6158], ["Si", 0.4959, 0.4985, 0.6169], ["Si", 0.6663, 0.835, 0.6173], ["Si", 0.4992, 0.9983, 0.6171], ["Si", 0.665, 0.3335, 0.6171], ["Si", 0.8303, 0.6655, 0.6172], ["Si", 0.8313, 0.167, 0.6163], ["C", 0.1657, 0.6679, 0.603], ["C", 0.3329, 0.9994, 0.6029], ["C", 0.166, 0.1671, 0.6025], ["C", 0.3315, 0.5008, 0.6024], ["C", 0.4988, 0.8327, 0.6028], ["C", 0.4987, 0.3337, 0.6025], ["C", 0.6644, 0.6663, 0.6034], ["C", 0.8326, 0.0003, 0.6026], ["C", 0.6637, 0.1656, 0.6029], ["C", 0.8325, 0.5004, 0.6031], ["C", 0.9979, 0.8321, 0.6027], ["C", 0.998, 0.334, 0.6021], ["Si", 0.1664, 0.6669, 0.5602], ["Si", 0.3334, 0.9997, 0.5602], ["Si", 0.1666, 0.1668, 0.5599], ["Si", 0.333, 0.5003, 0.56], ["Si", 0.4997, 0.8332, 0.5601], ["Si", 0.4998, 0.3334, 0.56], ["Si", 0.6662, 0.6666, 0.5604], ["Si", 0.8331, 0.9999, 0.56], ["Si", 0.6659, 0.1664, 0.5602], ["Si", 0.8333, 0.5001, 0.5603], ["Si", 0.9996, 0.8328, 0.5601], ["Si", 0.9996, 0.3337, 0.5599], ["C", 0.1667, 0.5, 0.546], ["C", 0.3333, 0.8333, 0.546], ["C", 0.1667, 1.0, 0.546], ["C", 0.3333, 0.3333, 0.546], ["C", 0.5, 0.6667, 0.546], ["C", 0.5, 0.1667, 0.546], ["C", 0.6667, 0.5, 0.546], ["C", 0.8333, 0.8333, 0.546], ["C", 0.6667, 1.0, 0.546], ["C", 0.8333, 0.3333, 0.546], ["C", 0.0, 0.6667, 0.546], ["C", 0.0, 0.1667, 0.546], ["Si", 0.1667, 0.5, 0.5034], ["Si", 0.3333, 0.8333, 0.5034], ["Si", 0.1667, 1.0, 0.5034], ["Si", 0.3333, 0.3333, 0.5034], ["Si", 0.5, 0.6667, 0.5034], ["Si", 0.5, 0.1667, 0.5034], ["Si", 0.6667, 0.5, 0.5034], ["Si", 0.8333, 0.8333, 0.5034], ["Si", 0.6667, 1.0, 0.5034], ["Si", 0.8333, 0.3333, 0.5034], ["Si", 0.0, 0.6667, 0.5034], ["Si", 0.0, 0.1667, 0.5034], ["C", 0.1667, 0.6667, 0.4892], ["C", 0.3333, 0.0, 0.4892], ["C", 0.1667, 0.1667, 0.4892], ["C", 0.3333, 0.5, 0.4892], ["C", 0.5, 0.8333, 0.4892], ["C", 0.5, 0.3333, 0.4892], ["C", 0.6667, 0.6667, 0.4892], ["C", 0.8333, 0.0, 0.4892], ["C", 0.6667, 0.1667, 0.4892], ["C", 0.8333, 0.5, 0.4892], ["C", 0.0, 0.8333, 0.4892], ["C", 0.0, 0.3333, 0.4892], ["Si", 0.1667, 0.6667, 0.4467], ["Si", 0.3333, 0.0, 0.4467], ["Si", 0.1667, 0.1667, 0.4467], ["Si", 0.3333, 0.5, 0.4467], ["Si", 0.5, 0.8333, 0.4467], ["Si", 0.5, 0.3333, 0.4467], ["Si", 0.6667, 0.6667, 0.4467], ["Si", 0.8333, 0.0, 0.4467], ["Si", 0.6667, 0.1667, 0.4467], ["Si", 0.8333, 0.5, 0.4467], ["Si", 0.0, 0.8333, 0.4467], ["Si", 0.0, 0.3333, 0.4467], ["C", 1.0, 0.5, 0.4327], ["C", 0.1667, 0.8333, 0.4327], ["C", 0.0, 0.0, 0.4327], ["C", 0.1667, 0.3333, 0.4327], ["C", 0.3333, 0.6667, 0.4327], ["C", 0.3333, 0.1667, 0.4327], ["C", 0.5, 0.5, 0.4327], ["C", 0.6667, 0.8333, 0.4327], ["C", 0.5, 1.0, 0.4327], ["C", 0.6667, 0.3333, 0.4327], ["C", 0.8333, 0.6667, 0.4327], ["C", 0.8333, 0.1667, 0.4327], ["Si", 1.0, 0.5, 0.39], ["Si", 0.1667, 0.8333, 0.39], ["Si", 0.0, 0.0, 0.39], ["Si", 0.1667, 0.3333, 0.39], ["Si", 0.3333, 0.6667, 0.39], ["Si", 0.3333, 0.1667, 0.39], ["Si", 0.5, 0.5, 0.39], ["Si", 0.6667, 0.8333, 0.39], ["Si", 0.5, 1.0, 0.39], ["Si", 0.6667, 0.3333, 0.39], ["Si", 0.8333, 0.6667, 0.39], ["Si", 0.8333, 0.1667, 0.39], ["C", 0.1667, 0.6667, 0.3759], ["C", 0.3333, 0.0, 0.3759], ["C", 0.1667, 0.1667, 0.3759], ["C", 0.3333, 0.5, 0.3759], ["C", 0.5, 0.8333, 0.3759], ["C", 0.5, 0.3333, 0.3759], ["C", 0.6667, 0.6667, 0.3759], ["C", 0.8333, 0.0, 0.3759], ["C", 0.6667, 0.1667, 0.3759], ["C", 0.8333, 0.5, 0.3759], ["C", 0.0, 0.8333, 0.3759], ["C", 0.0, 0.3333, 0.3759], ["H", 0.1667, 0.6667, 0.3518], ["H", 0.3333, 0.0, 0.3518], ["H", 0.1667, 0.1667, 0.3518], ["H", 0.3333, 0.5, 0.3518], ["H", 0.5, 0.8333, 0.3518], ["H", 0.5, 0.3333, 0.3518], ["H", 0.6667, 0.6667, 0.3518], ["H", 0.8333, 0.0, 0.3518], ["H", 0.6667, 0.1667, 0.3518], ["H", 0.8333, 0.5, 0.3518], ["H", 0.0, 0.8333, 0.3518], ["H", 0.0, 0.3333, 0.3518], ["Si", 0.0023, 0.5047, 0.0004], ["Si", 0.1688, 0.8444, 0.9988], ["Si", 0.999, 0.0044, 0.9996], ["Si", 0.1703, 0.3375, 0.9991], ["Si", 0.3361, 0.6696, 0.9968], ["Si", 0.336, 0.1724, 0.0002], ["Si", 0.5064, 0.5068, 0.9976], ["Si", 0.6677, 0.8401, 0.9986], ["Si", 0.5002, 0.0036, 0.9984], ["Si", 0.6682, 0.3378, 0.9999], ["Si", 0.8357, 0.6711, 0.0016], ["Si", 0.8337, 0.1725, 0.9991], ["C", 0.1701, 0.6738, 0.0126], ["C", 0.3357, 0.0054, 0.014], ["C", 0.1671, 0.1697, 0.014], ["C", 0.3369, 0.504, 0.0126], ["C", 0.4998, 0.8358, 0.013], ["C", 0.5027, 0.3395, 0.0137], ["C", 0.6682, 0.6728, 0.0137], ["C", 0.8334, 0.0056, 0.0137], ["C", 0.6675, 0.17, 0.0137], ["C", 0.8352, 0.5037, 0.0147], ["C", 0.0019, 0.8397, 0.0142], ["C", 0.0023, 0.3367, 0.0138], ["Si", 0.168, 0.6684, 0.0558], ["Si", 0.3338, 0.0007, 0.0563], ["Si", 0.1666, 0.1671, 0.0564], ["Si", 0.3343, 0.501, 0.0557], ["Si", 0.4996, 0.8333, 0.0558], ["Si", 0.5004, 0.3346, 0.0562], ["Si", 0.6669, 0.6676, 0.0563], ["Si", 0.833, 0.001, 0.0563], ["Si", 0.6667, 0.1668, 0.0562], ["Si", 0.8335, 0.5007, 0.0569], ["Si", 0.0001, 0.8341, 0.0566], ["Si", 0.0003, 0.3335, 0.0564], ["C", 0.1667, 0.5, 0.0707], ["C", 0.3333, 0.8333, 0.0707], ["C", 0.1667, 1.0, 0.0707], ["C", 0.3333, 0.3333, 0.0707], ["C", 0.5, 0.6667, 0.0707], ["C", 0.5, 0.1667, 0.0707], ["C", 0.6667, 0.5, 0.0707], ["C", 0.8333, 0.8333, 0.0707], ["C", 0.6667, 1.0, 0.0707], ["C", 0.8333, 0.3333, 0.0707], ["C", 0.0, 0.6667, 0.0707], ["C", 0.0, 0.1667, 0.0707], ["Si", 0.1667, 0.5, 0.1133], ["Si", 0.3333, 0.8333, 0.1133], ["Si", 0.1667, 1.0, 0.1133], ["Si", 0.3333, 0.3333, 0.1133], ["Si", 0.5, 0.6667, 0.1133], ["Si", 0.5, 0.1667, 0.1133], ["Si", 0.6667, 0.5, 0.1133], ["Si", 0.8333, 0.8333, 0.1133], ["Si", 0.6667, 1.0, 0.1133], ["Si", 0.8333, 0.3333, 0.1133], ["Si", 0.0, 0.6667, 0.1133], ["Si", 0.0, 0.1667, 0.1133], ["C", 0.1667, 0.6667, 0.1275], ["C", 0.3333, 0.0, 0.1275], ["C", 0.1667, 0.1667, 0.1275], ["C", 0.3333, 0.5, 0.1275], ["C", 0.5, 0.8333, 0.1275], ["C", 0.5, 0.3333, 0.1275], ["C", 0.6667, 0.6667, 0.1275], ["C", 0.8333, 0.0, 0.1275], ["C", 0.6667, 0.1667, 0.1275], ["C", 0.8333, 0.5, 0.1275], ["C", 0.0, 0.8333, 0.1275], ["C", 0.0, 0.3333, 0.1275], ["Si", 0.1667, 0.6667, 0.17], ["Si", 0.3333, 0.0, 0.17], ["Si", 0.1667, 0.1667, 0.17], ["Si", 0.3333, 0.5, 0.17], ["Si", 0.5, 0.8333, 0.17], ["Si", 0.5, 0.3333, 0.17], ["Si", 0.6667, 0.6667, 0.17], ["Si", 0.8333, 0.0, 0.17], ["Si", 0.6667, 0.1667, 0.17], ["Si", 0.8333, 0.5, 0.17], ["Si", 0.0, 0.8333, 0.17], ["Si", 0.0, 0.3333, 0.17], ["C", 1.0, 0.5, 0.184], ["C", 0.1667, 0.8333, 0.184], ["C", 0.0, 0.0, 0.184], ["C", 0.1667, 0.3333, 0.184], ["C", 0.3333, 0.6667, 0.184], ["C", 0.3333, 0.1667, 0.184], ["C", 0.5, 0.5, 0.184], ["C", 0.6667, 0.8333, 0.184], ["C", 0.5, 1.0, 0.184], ["C", 0.6667, 0.3333, 0.184], ["C", 0.8333, 0.6667, 0.184], ["C", 0.8333, 0.1667, 0.184], ["Si", 1.0, 0.5, 0.2266], ["Si", 0.1667, 0.8333, 0.2266], ["Si", 0.0, 0.0, 0.2266], ["Si", 0.1667, 0.3333, 0.2266], ["Si", 0.3333, 0.6667, 0.2266], ["Si", 0.3333, 0.1667, 0.2266], ["Si", 0.5, 0.5, 0.2266], ["Si", 0.6667, 0.8333, 0.2266], ["Si", 0.5, 1.0, 0.2266], ["Si", 0.6667, 0.3333, 0.2266], ["Si", 0.8333, 0.6667, 0.2266], ["Si", 0.8333, 0.1667, 0.2266], ["C", 0.1667, 0.6667, 0.2408], ["C", 0.3333, 0.0, 0.2408], ["C", 0.1667, 0.1667, 0.2408], ["C", 0.3333, 0.5, 0.2408], ["C", 0.5, 0.8333, 0.2408], ["C", 0.5, 0.3333, 0.2408], ["C", 0.6667, 0.6667, 0.2408], ["C", 0.8333, 0.0, 0.2408], ["C", 0.6667, 0.1667, 0.2408], ["C", 0.8333, 0.5, 0.2408], ["C", 0.0, 0.8333, 0.2408], ["C", 0.0, 0.3333, 0.2408], ["H", 0.1667, 0.6667, 0.2649], ["H", 0.3333, 0.0, 0.2649], ["H", 0.1667, 0.1667, 0.2649], ["H", 0.3333, 0.5, 0.2649], ["H", 0.5, 0.8333, 0.2649], ["H", 0.5, 0.3333, 0.2649], ["H", 0.6667, 0.6667, 0.2649], ["H", 0.8333, 0.0, 0.2649], ["H", 0.6667, 0.1667, 0.2649], ["H", 0.8333, 0.5, 0.2649], ["H", 0.0, 0.8333, 0.2649], ["H", 0.0, 0.3333, 0.2649], ["O", 0.4485, 0.2839, 0.9047], ["Hf", 0.5538, 0.8581, 0.6883], ["N", 0.0343, 0.8543, 0.8901], ["N", 0.161, 0.1684, 0.9075], ["N", 0.1611, 0.334, 0.6548], ["O", 0.4529, 0.0867, 0.8399], ["Hf", 0.8664, 0.449, 0.8115], ["Hf", 0.9758, 0.8266, 0.6818], ["O", 0.4926, 0.9868, 0.6548], ["O", 0.8138, 0.7218, 0.7791], ["O", 0.9633, 0.0043, 0.7763], ["O", 0.1321, 0.0229, 0.8355], ["N", 0.1482, 0.4925, 0.7056], ["O", 0.2764, 0.4982, 0.8625], ["O", 0.1118, 0.3289, 0.7681], ["O", 0.6942, 0.2087, 0.9048], ["O", 0.3299, 0.3275, 0.7055], ["La", 0.3751, 0.4599, 0.9203], ["O", 0.5681, 0.715, 0.9022], ["Hf", 0.7369, 0.8649, 0.7561], ["O", 0.1699, 0.3304, 0.9621], ["Hf", 0.3146, 0.8532, 0.7668], ["O", 0.8446, 0.3339, 0.7162], ["O", 0.0039, 0.9962, 0.6533], ["O", 0.174, 0.0085, 0.7035], ["O", 0.2271, 0.6388, 0.7612], ["O", 0.674, 0.8475, 0.9619], ["Hf", 0.5905, 0.5202, 0.7846], ["N", 0.1462, 0.8875, 0.7709], ["O", 0.5228, 0.5203, 0.9609], ["O", 0.0083, 0.5017, 0.6542], ["La", 0.2102, 0.1841, 0.757], ["Hf", 0.301, 0.1006, 0.9234], ["O", 0.3373, 0.1792, 0.9639], ["O", 0.8654, 0.8139, 0.72], ["La", 0.9261, 0.1703, 0.8073], ["O", 0.5035, 0.057, 0.7687], ["Hf", 0.9626, 0.3108, 0.6836], ["O", 0.8322, 0.1736, 0.6527], ["O", 0.6322, 0.4028, 0.7484], ["O", 0.6958, 0.9665, 0.7889], ["Hf", 0.5687, 0.0118, 0.818], ["La", 0.1632, 0.6942, 0.9312], ["O", 0.5009, 0.6648, 0.7014], ["La", 0.6047, 0.2968, 0.8657], ["Hf", 0.1646, 0.6711, 0.6829], ["O", 0.8755, 0.5543, 0.9171], ["Hf", 0.9764, 0.8704, 0.811], ["O", 0.015, 0.1772, 0.7063], ["O", 0.8695, 0.4388, 0.8584], ["O", 0.3491, 0.9529, 0.9045], ["O", 0.3479, 0.8449, 0.7058], ["Hf", 0.0674, 0.4196, 0.8677], ["O", 0.3317, 0.6625, 0.9599], ["O", 0.3596, 0.8234, 0.808], ["Hf", 0.6613, 0.2335, 0.7461], ["O", 0.8395, 0.1835, 0.9613], ["O", 0.5762, 0.8963, 0.8528], ["O", 0.4833, 0.4918, 0.6537], ["O", 0.842, 0.8879, 0.8412], ["La", 0.2501, 0.8828, 0.856], ["O", 0.3801, 0.376, 0.7841], ["O", 0.1247, 0.6412, 0.8785], ["O", 0.0114, 0.3542, 0.9124], ["O", 0.6813, 0.3438, 0.9636], ["O", 0.663, 0.3409, 0.6533], ["O", 0.5197, 0.174, 0.7082], ["O", 0.3309, 0.1595, 0.6534], ["Hf", 0.1579, 0.1709, 0.6801], ["O", 0.9977, 0.4997, 0.964], ["O", 0.4992, 0.0036, 0.9622], ["O", 0.5657, 0.6744, 0.7618], ["O", 0.1638, 0.8614, 0.9623], ["O", 0.0052, 0.208, 0.8563], ["La", 0.3076, 0.5504, 0.8073], ["O", 0.7371, 0.213, 0.8246], ["Hf", 0.6376, 0.7423, 0.8582], ["La", 0.593, 0.9624, 0.9206], ["O", 0.9888, 0.0062, 0.9627], ["O", 0.5478, 0.6164, 0.8226], ["O", 0.6777, 0.9572, 0.7223], ["O", 0.9485, 0.5608, 0.769], ["O", 0.0146, 0.6848, 0.7081], ["Hf", 0.9198, 0.6438, 0.8749], ["O", 0.6666, 0.8483, 0.6536], ["O", 0.83, 0.6719, 0.6547], ["O", 0.056, 0.4413, 0.8195], ["N", 0.1622, 0.8356, 0.6565], ["Hf", 0.8264, 0.3585, 0.9342], ["O", 0.973, 0.6904, 0.8276], ["O", 0.719, 0.6138, 0.8743], ["O", 0.6738, 0.4343, 0.8134], ["Hf", 0.3588, 0.0233, 0.6837], ["La", 0.7897, 0.7578, 0.9321], ["Hf", 0.967, 0.7369, 0.7501], ["O", 0.8403, 0.3002, 0.7732], ["Hf", 0.0415, 0.4499, 0.7489], ["O", 0.3279, 0.6645, 0.6545], ["La", 0.6113, 0.4341, 0.6918], ["Hf", 0.3277, 0.497, 0.6848], ["O", 0.8566, 0.9976, 0.9072], ["Hf", 0.0097, 0.1728, 0.9349], ["Hf", 0.018, 0.0304, 0.8754]]}, "structure_after_r2scan": {"lattice_angstrom": [[9.228, 5.328, 0.0], [-9.228, 5.328, 0.0], [0.0, 0.0, 44.438]], "sites_fractional": [["Si", 0.9986, 0.4976, 0.6166], ["Si", 0.1647, 0.8322, 0.6181], ["Si", 0.9978, 0.9967, 0.6156], ["Si", 0.164, 0.3323, 0.6165], ["Si", 0.3323, 0.6648, 0.6166], ["Si", 0.3344, 0.1648, 0.6159], ["Si", 0.4965, 0.497, 0.6171], ["Si", 0.6662, 0.8329, 0.6174], ["Si", 0.4995, 0.9965, 0.6172], ["Si", 0.6655, 0.3316, 0.6173], ["Si", 0.8298, 0.6634, 0.6173], ["Si", 0.8307, 0.1645, 0.6162], ["C", 0.1659, 0.6658, 0.6032], ["C", 0.333, 0.9975, 0.6031], ["C", 0.1661, 0.1647, 0.6028], ["C", 0.3318, 0.499, 0.6026], ["C", 0.4989, 0.831, 0.603], ["C", 0.4991, 0.3322, 0.6027], ["C", 0.6645, 0.6647, 0.6035], ["C", 0.8325, 0.9983, 0.6026], ["C", 0.6638, 0.164, 0.6029], ["C", 0.8326, 0.4988, 0.6032], ["C", 0.9976, 0.8301, 0.6029], ["C", 0.9978, 0.3318, 0.6022], ["Si", 0.1665, 0.6666, 0.5604], ["Si", 0.3333, 0.9993, 0.5603], ["Si", 0.1666, 0.1663, 0.56], ["Si", 0.333, 0.5, 0.5601], ["Si", 0.4997, 0.8328, 0.5602], ["Si", 0.4999, 0.3331, 0.5602], ["Si", 0.6662, 0.6663, 0.5605], ["Si", 0.8331, 0.9995, 0.5601], ["Si", 0.6658, 0.1661, 0.5603], ["Si", 0.8332, 0.4998, 0.5604], ["Si", 0.9996, 0.8324, 0.5602], ["Si", 0.9996, 0.3332, 0.56], ["C", 0.1667, 0.5, 0.546], ["C", 0.3333, 0.8333, 0.546], ["C", 0.1667, 1.0, 0.546], ["C", 0.3333, 0.3333, 0.546], ["C", 0.5, 0.6667, 0.546], ["C", 0.5, 0.1667, 0.546], ["C", 0.6667, 0.5, 0.546], ["C", 0.8333, 0.8333, 0.546], ["C", 0.6667, 1.0, 0.546], ["C", 0.8333, 0.3333, 0.546], ["C", 0.0, 0.6667, 0.546], ["C", 0.0, 0.1667, 0.546], ["Si", 0.1667, 0.5, 0.5034], ["Si", 0.3333, 0.8333, 0.5034], ["Si", 0.1667, 1.0, 0.5034], ["Si", 0.3333, 0.3333, 0.5034], ["Si", 0.5, 0.6667, 0.5034], ["Si", 0.5, 0.1667, 0.5034], ["Si", 0.6667, 0.5, 0.5034], ["Si", 0.8333, 0.8333, 0.5034], ["Si", 0.6667, 1.0, 0.5034], ["Si", 0.8333, 0.3333, 0.5034], ["Si", 0.0, 0.6667, 0.5034], ["Si", 0.0, 0.1667, 0.5034], ["C", 0.1667, 0.6667, 0.4892], ["C", 0.3333, 0.0, 0.4892], ["C", 0.1667, 0.1667, 0.4892], ["C", 0.3333, 0.5, 0.4892], ["C", 0.5, 0.8333, 0.4892], ["C", 0.5, 0.3333, 0.4892], ["C", 0.6667, 0.6667, 0.4892], ["C", 0.8333, 0.0, 0.4892], ["C", 0.6667, 0.1667, 0.4892], ["C", 0.8333, 0.5, 0.4892], ["C", 0.0, 0.8333, 0.4892], ["C", 0.0, 0.3333, 0.4892], ["Si", 0.1667, 0.6667, 0.4467], ["Si", 0.3333, 0.0, 0.4467], ["Si", 0.1667, 0.1667, 0.4467], ["Si", 0.3333, 0.5, 0.4467], ["Si", 0.5, 0.8333, 0.4467], ["Si", 0.5, 0.3333, 0.4467], ["Si", 0.6667, 0.6667, 0.4467], ["Si", 0.8333, 0.0, 0.4467], ["Si", 0.6667, 0.1667, 0.4467], ["Si", 0.8333, 0.5, 0.4467], ["Si", 0.0, 0.8333, 0.4467], ["Si", 0.0, 0.3333, 0.4467], ["C", 1.0, 0.5, 0.4327], ["C", 0.1667, 0.8333, 0.4327], ["C", 0.0, 0.0, 0.4327], ["C", 0.1667, 0.3333, 0.4327], ["C", 0.3333, 0.6667, 0.4327], ["C", 0.3333, 0.1667, 0.4327], ["C", 0.5, 0.5, 0.4327], ["C", 0.6667, 0.8333, 0.4327], ["C", 0.5, 1.0, 0.4327], ["C", 0.6667, 0.3333, 0.4327], ["C", 0.8333, 0.6667, 0.4327], ["C", 0.8333, 0.1667, 0.4327], ["Si", 1.0, 0.5, 0.39], ["Si", 0.1667, 0.8333, 0.39], ["Si", 0.0, 0.0, 0.39], ["Si", 0.1667, 0.3333, 0.39], ["Si", 0.3333, 0.6667, 0.39], ["Si", 0.3333, 0.1667, 0.39], ["Si", 0.5, 0.5, 0.39], ["Si", 0.6667, 0.8333, 0.39], ["Si", 0.5, 1.0, 0.39], ["Si", 0.6667, 0.3333, 0.39], ["Si", 0.8333, 0.6667, 0.39], ["Si", 0.8333, 0.1667, 0.39], ["C", 0.1667, 0.6667, 0.3759], ["C", 0.3333, 0.0, 0.3759], ["C", 0.1667, 0.1667, 0.3759], ["C", 0.3333, 0.5, 0.3759], ["C", 0.5, 0.8333, 0.3759], ["C", 0.5, 0.3333, 0.3759], ["C", 0.6667, 0.6667, 0.3759], ["C", 0.8333, 0.0, 0.3759], ["C", 0.6667, 0.1667, 0.3759], ["C", 0.8333, 0.5, 0.3759], ["C", 0.0, 0.8333, 0.3759], ["C", 0.0, 0.3333, 0.3759], ["H", 0.1667, 0.6667, 0.3518], ["H", 0.3333, 0.0, 0.3518], ["H", 0.1667, 0.1667, 0.3518], ["H", 0.3333, 0.5, 0.3518], ["H", 0.5, 0.8333, 0.3518], ["H", 0.5, 0.3333, 0.3518], ["H", 0.6667, 0.6667, 0.3518], ["H", 0.8333, 0.0, 0.3518], ["H", 0.6667, 0.1667, 0.3518], ["H", 0.8333, 0.5, 0.3518], ["H", 0.0, 0.8333, 0.3518], ["H", 0.0, 0.3333, 0.3518], ["Si", 0.0032, 0.5007, 0.0008], ["Si", 0.171, 0.8403, 0.9983], ["Si", 0.9978, 0.0022, 0.0003], ["Si", 0.1681, 0.3326, 0.9989], ["Si", 0.3364, 0.6681, 0.9974], ["Si", 0.3331, 0.1674, 0.9992], ["Si", 0.5044, 0.5017, 0.9971], ["Si", 0.6671, 0.8395, 0.9989], ["Si", 0.4998, 0.0014, 0.9988], ["Si", 0.6648, 0.3322, 1.0], ["Si", 0.835, 0.6671, 0.009], ["Si", 0.8327, 0.1694, 0.9999], ["C", 0.1692, 0.6707, 0.0128], ["C", 0.3343, 0.0024, 0.0139], ["C", 0.1665, 0.1664, 0.0141], ["C", 0.3363, 0.5008, 0.0122], ["C", 0.5, 0.834, 0.0135], ["C", 0.5003, 0.3352, 0.0133], ["C", 0.668, 0.67, 0.0133], ["C", 0.8327, 0.0029, 0.0142], ["C", 0.6667, 0.1676, 0.0142], ["C", 0.8341, 0.4995, 0.0148], ["C", 0.0021, 0.836, 0.0138], ["C", 0.0018, 0.3339, 0.0142], ["Si", 0.1683, 0.6679, 0.0557], ["Si", 0.3338, 0.0001, 0.0561], ["Si", 0.1666, 0.1671, 0.0563], ["Si", 0.3336, 0.4996, 0.0554], ["Si", 0.4998, 0.8337, 0.0558], ["Si", 0.4991, 0.333, 0.0559], ["Si", 0.6657, 0.667, 0.0571], ["Si", 0.8328, 0.0012, 0.0564], ["Si", 0.6661, 0.1661, 0.0563], ["Si", 0.8332, 0.499, 0.0577], ["Si", 0.0014, 0.8345, 0.0574], ["Si", 0.0008, 0.3331, 0.0564], ["C", 0.1667, 0.5, 0.0707], ["C", 0.3333, 0.8333, 0.0707], ["C", 0.1667, 1.0, 0.0707], ["C", 0.3333, 0.3333, 0.0707], ["C", 0.5, 0.6667, 0.0707], ["C", 0.5, 0.1667, 0.0707], ["C", 0.6667, 0.5, 0.0707], ["C", 0.8333, 0.8333, 0.0707], ["C", 0.6667, 1.0, 0.0707], ["C", 0.8333, 0.3333, 0.0707], ["C", 0.0, 0.6667, 0.0707], ["C", 0.0, 0.1667, 0.0707], ["Si", 0.1667, 0.5, 0.1133], ["Si", 0.3333, 0.8333, 0.1133], ["Si", 0.1667, 1.0, 0.1133], ["Si", 0.3333, 0.3333, 0.1133], ["Si", 0.5, 0.6667, 0.1133], ["Si", 0.5, 0.1667, 0.1133], ["Si", 0.6667, 0.5, 0.1133], ["Si", 0.8333, 0.8333, 0.1133], ["Si", 0.6667, 1.0, 0.1133], ["Si", 0.8333, 0.3333, 0.1133], ["Si", 0.0, 0.6667, 0.1133], ["Si", 0.0, 0.1667, 0.1133], ["C", 0.1667, 0.6667, 0.1275], ["C", 0.3333, 0.0, 0.1275], ["C", 0.1667, 0.1667, 0.1275], ["C", 0.3333, 0.5, 0.1275], ["C", 0.5, 0.8333, 0.1275], ["C", 0.5, 0.3333, 0.1275], ["C", 0.6667, 0.6667, 0.1275], ["C", 0.8333, 0.0, 0.1275], ["C", 0.6667, 0.1667, 0.1275], ["C", 0.8333, 0.5, 0.1275], ["C", 0.0, 0.8333, 0.1275], ["C", 0.0, 0.3333, 0.1275], ["Si", 0.1667, 0.6667, 0.17], ["Si", 0.3333, 0.0, 0.17], ["Si", 0.1667, 0.1667, 0.17], ["Si", 0.3333, 0.5, 0.17], ["Si", 0.5, 0.8333, 0.17], ["Si", 0.5, 0.3333, 0.17], ["Si", 0.6667, 0.6667, 0.17], ["Si", 0.8333, 0.0, 0.17], ["Si", 0.6667, 0.1667, 0.17], ["Si", 0.8333, 0.5, 0.17], ["Si", 0.0, 0.8333, 0.17], ["Si", 0.0, 0.3333, 0.17], ["C", 1.0, 0.5, 0.184], ["C", 0.1667, 0.8333, 0.184], ["C", 0.0, 0.0, 0.184], ["C", 0.1667, 0.3333, 0.184], ["C", 0.3333, 0.6667, 0.184], ["C", 0.3333, 0.1667, 0.184], ["C", 0.5, 0.5, 0.184], ["C", 0.6667, 0.8333, 0.184], ["C", 0.5, 1.0, 0.184], ["C", 0.6667, 0.3333, 0.184], ["C", 0.8333, 0.6667, 0.184], ["C", 0.8333, 0.1667, 0.184], ["Si", 1.0, 0.5, 0.2266], ["Si", 0.1667, 0.8333, 0.2266], ["Si", 0.0, 0.0, 0.2266], ["Si", 0.1667, 0.3333, 0.2266], ["Si", 0.3333, 0.6667, 0.2266], ["Si", 0.3333, 0.1667, 0.2266], ["Si", 0.5, 0.5, 0.2266], ["Si", 0.6667, 0.8333, 0.2266], ["Si", 0.5, 1.0, 0.2266], ["Si", 0.6667, 0.3333, 0.2266], ["Si", 0.8333, 0.6667, 0.2266], ["Si", 0.8333, 0.1667, 0.2266], ["C", 0.1667, 0.6667, 0.2408], ["C", 0.3333, 0.0, 0.2408], ["C", 0.1667, 0.1667, 0.2408], ["C", 0.3333, 0.5, 0.2408], ["C", 0.5, 0.8333, 0.2408], ["C", 0.5, 0.3333, 0.2408], ["C", 0.6667, 0.6667, 0.2408], ["C", 0.8333, 0.0, 0.2408], ["C", 0.6667, 0.1667, 0.2408], ["C", 0.8333, 0.5, 0.2408], ["C", 0.0, 0.8333, 0.2408], ["C", 0.0, 0.3333, 0.2408], ["H", 0.1667, 0.6667, 0.2649], ["H", 0.3333, 0.0, 0.2649], ["H", 0.1667, 0.1667, 0.2649], ["H", 0.3333, 0.5, 0.2649], ["H", 0.5, 0.8333, 0.2649], ["H", 0.5, 0.3333, 0.2649], ["H", 0.6667, 0.6667, 0.2649], ["H", 0.8333, 0.0, 0.2649], ["H", 0.6667, 0.1667, 0.2649], ["H", 0.8333, 0.5, 0.2649], ["H", 0.0, 0.8333, 0.2649], ["H", 0.0, 0.3333, 0.2649], ["O", 0.4275, 0.2298, 0.9039], ["Hf", 0.5532, 0.8526, 0.6884], ["N", 0.0508, 0.8448, 0.8922], ["N", 0.1509, 0.1451, 0.9098], ["N", 0.1604, 0.3308, 0.6549], ["O", 0.4532, 0.0697, 0.8395], ["Hf", 0.8716, 0.4374, 0.8128], ["Hf", 0.9731, 0.8217, 0.682], ["O", 0.4918, 0.9837, 0.6549], ["O", 0.8115, 0.7088, 0.7793], ["O", 0.9658, 0.9933, 0.7764], ["O", 0.1309, 0.0042, 0.8363], ["N", 0.1478, 0.4876, 0.7051], ["O", 0.2738, 0.4631, 0.8757], ["O", 0.116, 0.3251, 0.7681], ["O", 0.6902, 0.1938, 0.9057], ["O", 0.3317, 0.3239, 0.7049], ["La", 0.3581, 0.4008, 0.9194], ["O", 0.5721, 0.7142, 0.9016], ["Hf", 0.7349, 0.8506, 0.7562], ["O", 0.1613, 0.3173, 0.9621], ["Hf", 0.3175, 0.8456, 0.7641], ["O", 0.8464, 0.3239, 0.7163], ["O", 0.003, 0.9916, 0.6535], ["O", 0.1738, 0.006, 0.7038], ["O", 0.227, 0.629, 0.7593], ["O", 0.6716, 0.842, 0.9624], ["Hf", 0.5933, 0.5061, 0.7852], ["N", 0.1465, 0.8745, 0.7701], ["O", 0.53, 0.5185, 0.9608], ["O", 0.0073, 0.497, 0.6541], ["La", 0.2053, 0.1688, 0.7553], ["Hf", 0.2713, 0.0484, 0.9252], ["O", 0.3286, 0.1677, 0.9628], ["O", 0.8613, 0.8023, 0.7205], ["La", 0.93, 0.1596, 0.8076], ["O", 0.5086, 0.0499, 0.7688], ["Hf", 0.9646, 0.3059, 0.6826], ["O", 0.8307, 0.1676, 0.6526], ["O", 0.6415, 0.4001, 0.7483], ["O", 0.7013, 0.9554, 0.789], ["Hf", 0.5691, 0.9995, 0.8164], ["La", 0.1615, 0.6723, 0.9304], ["O", 0.5008, 0.6608, 0.7025], ["La", 0.6015, 0.2752, 0.8661], ["Hf", 0.1616, 0.6642, 0.6824], ["O", 0.8727, 0.5408, 0.9175], ["Hf", 0.9778, 0.8574, 0.8113], ["O", 0.0183, 0.174, 0.7061], ["O", 0.8669, 0.4265, 0.8594], ["O", 0.3444, 0.9169, 0.9057], ["O", 0.3477, 0.8408, 0.7066], ["Hf", 0.0711, 0.4011, 0.8695], ["O", 0.3336, 0.6669, 0.9608], ["O", 0.3625, 0.8102, 0.8051], ["Hf", 0.6644, 0.226, 0.7458], ["O", 0.8361, 0.1758, 0.9623], ["O", 0.5696, 0.8771, 0.8506], ["O", 0.4844, 0.4902, 0.6539], ["O", 0.8403, 0.869, 0.8414], ["La", 0.2527, 0.8628, 0.8555], ["O", 0.3829, 0.361, 0.7823], ["O", 0.1243, 0.6217, 0.8781], ["O", 0.0007, 0.3357, 0.9132], ["O", 0.6813, 0.3408, 0.964], ["O", 0.6647, 0.3365, 0.6536], ["O", 0.5188, 0.1681, 0.7088], ["O", 0.333, 0.1569, 0.6536], ["Hf", 0.1596, 0.1672, 0.6792], ["O", 0.9936, 0.4928, 0.9646], ["O", 0.4987, 0.0032, 0.9628], ["O", 0.5597, 0.6629, 0.7642], ["O", 0.1668, 0.8558, 0.9615], ["O", 0.008, 0.1904, 0.8565], ["La", 0.3114, 0.5414, 0.8003], ["O", 0.74, 0.1991, 0.8252], ["Hf", 0.633, 0.7282, 0.8574], ["La", 0.5821, 0.9454, 0.9214], ["O", 0.9855, 0.9957, 0.9638], ["O", 0.5358, 0.5902, 0.8237], ["O", 0.6752, 0.9467, 0.723], ["O", 0.9539, 0.5521, 0.7702], ["O", 0.0118, 0.677, 0.7078], ["Hf", 0.9223, 0.6328, 0.8758], ["O", 0.6663, 0.8428, 0.654], ["O", 0.8299, 0.6682, 0.6548], ["O", 0.0666, 0.4326, 0.8215], ["N", 0.1623, 0.8327, 0.6571], ["Hf", 0.8227, 0.3441, 0.9346], ["O", 0.9769, 0.6796, 0.8286], ["O", 0.7224, 0.6094, 0.8767], ["O", 0.6794, 0.4251, 0.814], ["Hf", 0.3582, 0.0179, 0.6837], ["La", 0.7556, 0.725, 0.9305], ["Hf", 0.9647, 0.7224, 0.7501], ["O", 0.8416, 0.2902, 0.7736], ["Hf", 0.0376, 0.4377, 0.7481], ["O", 0.3299, 0.6624, 0.6549], ["La", 0.6088, 0.4268, 0.6917], ["Hf", 0.3291, 0.4946, 0.685], ["O", 0.8525, 0.9787, 0.9073], ["Hf", 0.9964, 0.1513, 0.9354], ["Hf", 0.0163, 0.0121, 0.8764]]}, "definitions": "The barrier for holes is the channel's valence edge less the insulator's, and that for electrons is the insulator's conduction edge less the channel's. By our own rule, the glass's valence edge passes over one filled level for every 20 anions, which in oxides usually puts it 0.2 to 0.7 eV under the highest, and with nitrogen can put it further. Its conduction edge passes over up to as many empty levels that are spread over fewer than ten atoms.", "run_times": ["r²SCAN and HSE06 on the channel's crystal (8 atoms): 8 s on 16 vCPUs (Intel Xeon).", "melt, quench and vibrations of the glass with PET-MAD, 6 runs (94 atoms): 1,290 to 2,328 s each on 4 vCPUs (AMD EPYC, Intel Xeon).", "r²SCAN relaxation of the glass in the DFT code, 6 runs (94 atoms): 141 to 1,200 s each on 16 vCPUs (AMD EPYC, Intel Xeon).", "levels of the glass in the DFT code, once with HSE06 and twice with dielectric-dependent PBE0, 6 runs (94 atoms): 397 to 1,052 s each on 16 vCPUs (AMD EPYC, Intel Xeon).", "melt and quench of the insulator on the channel with PET-MAD, 10 runs (271 atoms): 1,220 to 4,034 s each on 16 vCPUs (AMD EPYC).", "r²SCAN relaxation of the stack in the DFT code, 10 runs (367 atoms): 271 to 783 s each on 16 vCPUs (AMD EPYC, Intel Xeon)."]}